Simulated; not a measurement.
{"film": "amorphous In–Ga oxide (In:Ga = 3:1)", "defect": "one added O", "series": "Added O atoms in amorphous In–Ga oxide (In:Ga = 3:1), from site to site", "method": "Plane-wave PAW DFT in our DFT code, at the one k-point (¼, ¼, ¼) and at the film's own fixed lattice. r²SCAN found the structures, with the middle of a smooth cutoff at 330 eV in the searches and then at 540 eV. HSE06, DD-PBE0 and HISS are single points at those structures, at 510 eV. DD-PBE0 has 1/ε∞ = 0.255 of exact exchange, by the film's calculated ε∞, and HISS is a double range-separated hybrid. An even number of electrons was relaxed without spin, and then tested for a lower magnetic state in r²SCAN, but in the hybrids only at a peroxide's saddles with a narrow gap. \"HSE06, relaxed\" is no single point, but has each structure converged again in HSE06. At each charge DFT relaxed starting structures about the site. Where a first round of those gave a form of the wanted sort, with an even number of electrons, a learned potential proposed more. The lowest form of that sort was taken, which needn't be the lowest in the cell. Where hops were searched, it then settled, step by step, into any lower minimum that it reaches with its charge kept, either over less than 0.2 eV or, if that minimum is no hop away, by a way no higher than its lowest hop. The film wasn't annealed about it. At −2 the added O is an oxide ion like the rest, and is taken to be the one that is left over when all O are matched to the perfect film's sites by the least movement. At 0 two O are bonded, as a peroxide. The first starts lay within about 3.5 Å of the chosen O, and were followed wherever they relaxed to. The charge −1, which has one hole within 4.2 Å of the added O, was searched from their forms. A single hole counts as trapped if two atoms have at least 0.45 of its spin in r²SCAN, by Hirshfeld's moments. r²SCAN tends to spread a hole, and to distort the film too little about it. It may find none where a hybrid would, and the hybrids' single points may bind one too weakly. That, or a missed form, would make the correlation energy U too low. So a hole was also relaxed in HSE06 directly, with the metals pushed back from one O near the defect, and the spin set there. It began from r²SCAN's lowest minimum, or from the form with no hole, and r²SCAN's starts may include its result. In \"HSE06, relaxed\", levels and comparisons between sites take the lower of the two forms, unless that hole went over 4.2 Å away. Where it's over 0.1 eV the lower, those comparisons leave out the other methods' values that involve this charge, as a film's means always do. They leave out those values in every method where HSE06's hole didn't stay at the defect, and r²SCAN's lies over 0.2 eV above one that spread or went elsewhere. A formation energy has the Fermi level at the same method's conduction edge, counts O from ½O₂ at rest, and has Kumagai and Oba's correction for a charge's images. A level (q/q′) is the Fermi level at which those charges' lowest forms tie. Unless they say otherwise, levels are counted from the same method's conduction edge in the perfect cell, with its atoms at rest, so a positive one is in the band. The valence edge is that cell's highest filled level, and a level under it means that the holes would rather be in the band. Two charges' forms may lie at different places, and what is calculated from both then includes the energy of that move. The edges are from a 2×2×2 mesh through Γ. Electrons that spread over more than a quarter of the atoms are the band's, and give no value. Atoms' charges and spins, lengths and harmonic wavenumbers are r²SCAN's, the last with all but the defect's own atoms held. A free energy adds the ideal gases, those atoms' modes and an O₂'s spin states, less the chosen O's three modes for each O of the film that those atoms include or replace, and no other change in the film's vibrations or edges. To see whether the glass itself had relaxed, each of r²SCAN's forms was undone and relaxed, which can miss a gain. A form one hop away wasn't, and may include one. It's the end of a hop that was recorded, and others may end lower. In, Ga and Zn count as bonded to O, F or N within 2.65, 2.35 and 2.5 Å, and to Cl within 0.35 more. Two anions are bonded within 2.1 Å, or 2.3 with Cl. A metal's count of O leaves out an added O₂. Its bond to O is broken or made if it passes that length by 0.15 Å on both sides. Coordinates are in Å from the middle of the defect's anions, or from the O that has most of a lone hole, as are a form's distances to the chosen site and to other forms. The film's change leaves out any atom that is added or taken out, with its bonds.", "film's_making": "The film is modelled by 8 cubic, periodic and stoichiometric cells of 180 atoms, with no surface and no hydrogen of their own. A learned potential cooled each from a melt, at 10 K/ps from 1,900 to 700 K, at no pressure. r²SCAN relaxed the cells to zero pressure, though a cube keeps a shear stress of about 1 GPa, and aged them: it put a vacancy (neutral, and +2) or a proton at each O, or a hydride beside each metal atom, relaxed, undid that and relaxed again, and kept any form that was over 0.04 eV lower with no O–O or metal–metal bond. A wider search can still find lower ones. A sputtered or ALD film isn't made so, and its structure may differ.", "known_errors": "At 30 sites of ten such defects in three compositions, r²SCAN's search was repeated with up to twice the starts and other random shakes. Of their 55 forms, 51 kept their energy within 0.05 eV. The other four differed by 0.3 to 0.5 eV (20 to 35% of r²SCAN's mean gap), two each way, so a search can miss a lower form. In cells four times as large, relaxed again in r²SCAN at the lower cutoff and with no new search, 55 formation energies moved by 0.13 eV, and 39 levels by 0.12 (root mean squares; both about 9% of that gap). Those of charged added O, of two holes and of two trapped electrons moved by up to 0.5. At the same structures, 16 r²SCAN levels differed in VASP by 0.04 eV, and 47 formation energies by 0.08 (root mean squares; 3 and 6% of that gap). From each method's conduction edge, 27 two-electron levels of added O, and of N, F or Cl in an O's place, lay on average 0.60 eV higher in r²SCAN than in the RPA with G₀W₀'s edge, and 0.42 higher in HSE06 (20 and 14% of G₀W₀'s gap). DD-PBE0's and HISS's differed from the RPA's by 2 and 4% of it (root mean squares).", "lab_check": "No energy or level of this defect in an amorphous film was compared with a measurement, so those and their trends with composition are unchecked. We found no sound measured energy of a peroxide of In, Ga or Zn. In crystals, the enthalpies of making Li₂O₂, SrO₂ and BaO₂ from their metals' oxides and O₂ were compared with measured ones, at 298 K and with r²SCAN's harmonic modes. HSE06's were too high by 0.29 eV for each added O (a root mean square; 49% of their size), which misses our bar of 0.2 eV, DD-PBE0's by 49%, HISS's by 41% and r²SCAN's by 27%. HSE06's changes between metals were off by 17% of the measured changes, within our bar of 50%. HSE06's gap of amorphous InGaZnO₄ is 21% under measured ones, and DD-PBE0's and HISS's are 8 to 9% over.", "cell": {"atoms": "In54 Ga18 O108", "side_Å": 13.26, "film's_density_g/cm³": 6.51}, "site": "cell 7, site 149, an O that was chosen at random, apart from its cell's others", "cell's_gap_eV": {"r²SCAN": 1.27, "HSE06": 2.28, "DD-PBE0": 3.02, "HISS": 3.25, "HSE06, relaxed": 2.34}, "calculated_static_permittivity_in_the_correction": 15.0, "charges": [{"charge": "0", "starting_structures": "51", "it_is": "a peroxide ion", "bonds": ["O–O at 1.488 Å"], "its_anions": [{"atom": "O", "its_metals_(and_how_many_O_each_has)": "Ga at 1.96 Å (5 O), In at 2.20 Å (5 O)", "Bader_charge_e": -0.7}, {"atom": "O", "its_metals_(and_how_many_O_each_has)": "Ga at 1.88 Å (4 O), In at 2.56 Å (7 O)", "Bader_charge_e": -0.72}], "from_the_chosen_site_Å": 2.68, "film's_change": {"furthest_move": "O by 0.63 Å", "move_over_0.5_Å": "1 O", "bonds_broken": "1 Ga–O"}, "atoms_within_3.5_Å_xyz": "O 0.42 0.54 -0.29; O -0.42 -0.54 0.29; Ga -0.48 0.12 2.05; Ga -0.33 1.01 -2.04; In 1.99 -0.68 -1.22; O -2.19 1.03 -1.13; O 0.26 -0.77 -2.61; In -0.51 -2.50 -1.36; O 1.39 -2.61 -0.40; O 1.00 0.95 2.80; O -2.03 1.15 2.08; Ga -3.14 -0.53 -0.87; O 1.47 1.75 -2.40; O -0.72 -1.47 2.91; O -0.26 3.32 0.42; O 3.39 0.21 0.04; In -2.28 2.59 0.47", "its_own_atoms'_wavenumbers_cm⁻¹": [878, 530, 450, 399, 280, 204], "formation_energy_eV": {"r²SCAN": 0.74, "HSE06": 0.9, "DD-PBE0": 0.89, "HISS": 0.82, "HSE06, relaxed": 0.89}, "to_add_for_a_free_energy_eV": {"against": "0.2 bar of O₂"}}, {"charge": "−1", "starting_structures": "8", "its_anions": [{"atom": "O", "its_metals_(and_how_many_O_each_has)": "In at 2.09 Å (6 O), In at 2.30 Å (5 O), In at 2.62 Å (5 O)", "Bader_charge_e": -0.94, "spin": 0.57}], "atoms_with_at_least_0.1_of_the_hole's_spin": [{"atom": "O", "its_metals_(and_how_many_O_each_has)": "In at 2.09 Å (6 O), In at 2.30 Å (5 O), In at 2.62 Å (5 O)", "Bader_charge_e": -0.94, "spin": 0.57, "is_the_defect's_own_atom": true}, {"atom": "O", "its_metals_(and_how_many_O_each_has)": "Ga at 1.89 Å (5 O), In at 2.09 Å (5 O), In at 2.20 Å (6 O)", "Bader_charge_e": -1.1, "spin": 0.34, "from_the_first_Å": 2.3, "is_the_defect's_own_atom": false}], "from_the_chosen_site_Å": 4.65, "film's_change": {"furthest_move": "O by 0.77 Å", "move_over_0.5_Å": "2 O", "bonds_broken": "1 In–O", "bonds_made": "1 In–O"}, "atoms_within_3.5_Å_xyz": "O 0.00 0.00 0.00; In 1.72 -0.92 -0.74; In 1.08 0.66 1.92; O -0.38 -0.84 2.11; In -1.86 -1.33 -1.29; O -1.10 2.41 -0.62; In -0.33 1.56 -2.34; O 1.69 0.66 -2.21; O -2.81 -0.63 0.34; O 2.80 0.08 0.84; O -0.13 -2.42 -1.72; Ga -2.10 -1.53 1.80; O 1.79 -2.60 0.74; O -1.82 0.08 -2.80; O -1.28 -3.08 0.86; O 0.68 2.70 2.12", "formation_energy_eV": {"r²SCAN": 0.37, "HSE06": 0.63, "DD-PBE0": 0.3, "HISS": 0.14, "HSE06, relaxed": 0.59}, "of_which_the_images'_correction_in_r²SCAN_eV": 0.07, "the_hole_as_it_relaxed_in_HSE06_directly,_with_that_method's_lengths_and_spins": {"its_anions": [{"atom": "O", "its_metals_(and_how_many_O_each_has)": "In at 2.07 Å (5 O), In at 2.26 Å (5 O), In at 2.64 Å (7 O)", "spin": 0.61}], "atoms_with_at_least_0.1_of_the_hole's_spin": [{"atom": "O", "its_metals_(and_how_many_O_each_has)": "In at 2.07 Å (5 O), In at 2.26 Å (5 O), In at 2.64 Å (7 O)", "spin": 0.61, "is_the_defect's_own_atom": true}, {"atom": "O", "its_metals_(and_how_many_O_each_has)": "Ga at 1.92 Å (5 O), In at 2.06 Å (4 O), In at 2.25 Å (6 O)", "spin": 0.32, "from_the_first_Å": 2.28, "is_the_defect's_own_atom": false}], "from_the_chosen_site_Å": 4.67, "from_the_other_charges'_forms_Å": {"0": 4.6, "−2": 0.4}, "film's_change": {"furthest_move": "O by 0.63 Å", "move_over_0.5_Å": "2 O", "bonds_broken": "1 In–O", "bonds_made": "1 In–O"}, "formation_energy_eV": {"HSE06, relaxed": 0.6}}}, {"charge": "−2", "starting_structures": "48", "it_is": "an oxide ion", "its_anions": [{"atom": "O", "its_metals_(and_how_many_O_each_has)": "In at 2.03 Å (5 O), In at 2.17 Å (7 O), In at 2.18 Å (5 O)", "Bader_charge_e": -1.27}], "from_the_chosen_site_Å": 4.93, "film's_change": {"furthest_move": "O by 0.89 Å", "move_over_0.5_Å": "3 O", "bonds_broken": "1 In–O", "bonds_made": "2 In–O"}, "atoms_within_3.5_Å_xyz": "O 0.00 0.00 0.00; In 1.84 -0.84 -0.18; In -0.17 1.48 -1.58; In -1.65 -1.26 -0.65; O -1.02 2.53 0.01; O 2.06 0.66 -1.73; O -0.07 -2.54 -1.22; O -1.82 0.14 -2.22; In 1.13 0.66 2.61; O -2.71 -0.58 0.95; O -0.30 -0.77 2.86; O 2.79 0.20 1.43; O 1.90 -2.51 1.37; Ga -1.98 -1.45 2.41", "its_own_atoms'_wavenumbers_cm⁻¹": [578, 422, 316], "highest_filled_Kohn–Sham_level,_where_it's_over_the_valence_edge_and_lies_at_the_defect,_from_the_conduction_edge_eV": {"r²SCAN": -0.88, "HSE06": -1.86, "DD-PBE0": -2.6, "HISS": -2.8, "HSE06, relaxed": -1.89}, "formation_energy_eV": {"r²SCAN": -0.35, "HSE06": -0.43, "DD-PBE0": -1.09, "HISS": -1.52, "HSE06, relaxed": -0.51}, "of_which_the_images'_correction_in_r²SCAN_eV": 0.32, "to_add_for_a_free_energy_eV": {"against": "0.2 bar of O₂", "100 °C": 0.39}}], "between_the_charges'_forms_in_r²SCAN_Å": {"0 and −1": 4.5, "0 and −2": 4.9, "−1 and −2": 0.7}, "levels_from_the_conduction_edge_eV": {"(0/−2)": {"r²SCAN": -0.55, "HSE06": -0.67, "DD-PBE0": -0.99, "HISS": -1.17, "HSE06, relaxed": -0.7}, "(0/−1)": {"r²SCAN": -0.38, "HSE06": -0.27, "DD-PBE0": -0.59, "HISS": -0.68, "HSE06, relaxed": -0.3}, "(−1/−2)": {"r²SCAN": -0.71, "HSE06": -1.06, "DD-PBE0": -1.4, "HISS": -1.66, "HSE06, relaxed": -1.11}}, "those_levels_over_the_valence_edge_eV": {"(0/−2)": {"r²SCAN": 0.72, "HSE06": 1.61, "DD-PBE0": 2.02, "HISS": 2.08, "HSE06, relaxed": 1.63}, "(0/−1)": {"r²SCAN": 0.89, "HSE06": 2.01, "DD-PBE0": 2.43, "HISS": 2.57, "HSE06, relaxed": 2.04}, "(−1/−2)": {"r²SCAN": 0.55, "HSE06": 1.21, "DD-PBE0": 1.62, "HISS": 1.59, "HSE06, relaxed": 1.23}}, "correlation_energy_U,_the_second_electron's_level_less_the_first's_eV": {"r²SCAN": -0.34, "HSE06": -0.79, "DD-PBE0": -0.8, "HISS": -0.98, "HSE06, relaxed": -0.81}, "stablest_of_these_charges_at_the_conduction_edge,_before_any_hop": {"r²SCAN": "−2", "HSE06": "−2", "DD-PBE0": "−2", "HISS": "−2", "HSE06, relaxed": "−2"}, "those_methods_agree_on_it": true, "note_on_the_runs": "A run of rough relaxations has up to four, with the time of all and the steps of the longest.", "run_times": ["rough r²SCAN relaxations of a search, in our DFT code, 38 runs (180 to 181 atoms): 137 to 1,939 s each on 4 vCPUs (AMD EPYC, Intel Xeon).", "relaxations with a learned potential, and not DFT, 2 runs (181 atoms): 6 to 8 s each on one shared H100.", "r²SCAN relaxation and single point, in our DFT code, 3 runs (181 atoms): 191 to 625 s each on 8 vCPUs (AMD EPYC, Intel Xeon).", "single points in HSE06, DD-PBE0, HISS, with the search for lower states, in our DFT code, 3 runs (181 atoms): 39 to 135 s each on one H100.", "HSE06 relaxation and single point, in our DFT code, 4 runs (181 atoms): 25 to 70 s each on one H100.", "r²SCAN force constants by finite differences, in our DFT code, 3 runs (180 to 181 atoms): 189 to 374 s each on 8 vCPUs (AMD EPYC).", "the molecule O₂ in each method, in our DFT code (2 atoms): 43 s on one H200.", "rough r²SCAN relaxations of a search, in our DFT code (180 atoms): 9 s on one H200.", "r²SCAN relaxation and single point, in our DFT code (180 atoms): 24 s on one H200.", "single points in HSE06, DD-PBE0, HISS, with the search for lower states, in our DFT code (180 atoms): 54 s on one H200.", "HSE06 relaxation and single point, in our DFT code (180 atoms): 24 s on one H200.", "single points in r²SCAN, HSE06, DD-PBE0, HISS, with the search for lower states, in our DFT code (180 atoms): 154 s on one H200.", "single points in HSE06, with the search for lower states, in our DFT code (180 atoms): 47 s on one H200."]}